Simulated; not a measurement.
{"formula": "C10H8CdN2O2S2", "space_group": "P2_1/c", "property": "lattice thermal conductivity", "of": {"temperature_K": 300}, "method": {"name": "the phonons' Boltzmann equation with three-phonon, four-phonon and isotope scattering, and wave-like tunnelling between branches, on forces from r²SCAN+rVV10", "program": "The DFT code, phono3py 4.13 and FourPhonon 1.3, with our own scripts for the force constants", "known_error": "Our test against measurement left out runs that failed such a check."}, "notes": ["Wavevectors q are in the reciprocal axes of the conventional cell.", "The remaining notes are on the crystal's structure and ground state.", "The gap in r²SCAN+rVV10 is typically 20 to 30% too narrow, by our tests."], "caution": "Some of these results are doubtful; see the notes after them.", "structure": {"cell": {"a": 9.93, "b": 3.749, "c": 14.427, "beta": 101.24}, "sites": [["N", "4e", 0.1539, 0.0127, 0.3728], ["H", "4e", 0.0662, 0.7445, 0.7493], ["H", "4e", 0.2855, 0.6868, 0.1938], ["H", "4e", 0.4828, 0.2417, 0.4452], ["H", "4e", 0.5023, 0.5718, 0.799], ["Cd", "2a", 0, 0, 0], ["C", "4e", 0.162, 0.6441, 0.7893], ["C", "4e", 0.2669, 0.1571, 0.4312], ["C", "4e", 0.2846, 0.6779, 0.7601], ["C", "4e", 0.3926, 0.1265, 0.401], ["C", "4e", 0.4027, 0.543, 0.818], ["O", "4e", 0.0311, 0.0156, 0.3972], ["S", "4e", 0.2541, 0.1461, 0.0363]], "relaxed_in": "r²SCAN+rVV10", "starting_structure": "a measured one from the Crystallography Open Database"}, "values": {"conductivity_W_per_m_K": null}, "ground_state": {"method": "r²SCAN+rVV10", "program": "dft", "energy_above_hull_meV_per_atom": 351, "magnetic_order": "none"}, "notes_on_the_results": {"notes": ["The conductivity isn't settled, since much of the heat would pass by tunnelling between modes, which this method overestimates in a crystal of weakly bound layers, chains or molecules.", "The solution itself came to 1.32 W/(m K), as a mean over directions. That and the figures below may be far off, and count as no values. The force constants were fitted to the forces in 70 randomly displaced supercells, with Born charges found by perturbation theory with r²SCAN.", "By direction, the solution came to 1.26 W/(m K) along a, 1.41 along b and 1.29 along c. The lowest isn't settled, since much of it is tunnelling between modes, which this method overestimates across weakly bound layers or chains. The middle principal value, 1.30, may be too high, since 54% of it is tunnelling between modes, which this method overestimates across weakly bound chains or molecules.", "The heat capacity is 1.67 MJ/(m³ K). In displacements as large as classical thermal motion's, the cubic forces are 12% of the harmonic ones. The strongest bonds set that figure, which says little of a loosely held atom. Over all the modes, most of which carry little heat, the phonons' widths are on average 4.0% of their frequencies, and would be 2.4% without four-phonon scattering. Four-phonon collisions make 24% of the scattering of those that carry the heat.", "Half of the heat is carried by phonons below 35 cm⁻¹, and nine tenths below 112, in a spectrum that reaches 3232 and whose widest gap runs from 1628 to 3166. Half is carried by free paths of over 11 nm, in modes that hold 1.2% of the heat capacity. Half is carried by phonons that are faster than 1.6 km/s, and half by those that live longer than 6.7 ps. These medians follow whichever modes still carry the heat, so more scattering can raise them.", "By frequency, in steps of 20 cm⁻¹ from zero, the shares of the heat are 14, 44, 16, 7, 4, 5, 3 and 2%, with 4% above 160. By branch, counted from the lowest at each wavevector, the first 6 carry 29, 21, 11, 6, 5 and 3%, and the other 144 together 24%.", "These are the 8 modes with the largest shares of the heat on this mesh of 81 wavevectors, each with its number of equivalent wavevectors, its frequency, speed and lifetime, and their joint share: branch 1 at q = (0, 0, 1/3), ×2, 16 cm⁻¹, 2.2 km/s, 30 ps, 5.8%; branch 1 at q = (0, 1/9, 0), ×2, 18 cm⁻¹, 1.8 km/s, 24 ps, 4.2%; branch 2 at q = (0, 1/9, 1/3), ×4, 24 cm⁻¹, 2.0 km/s, 12 ps, 4.1%; branch 1 at q = (0, 1/9, 1/3), ×4, 22 cm⁻¹, 1.7 km/s, 14 ps, 3.5%; branch 1 at q = (1/3, 1/9, −1/3), ×4, 30 cm⁻¹, 1.7 km/s, 11 ps, 3.0%; branch 3 at q = (0, 0, 1/3), ×2, 27 cm⁻¹, 2.4 km/s, 12 ps, 2.7%; branch 2 at q = (1/3, 0, −1/3), ×2, 25 cm⁻¹, 1.9 km/s, 12 ps, 2.7%; branch 1 at q = (1/3, 1/9, 0), ×4, 27 cm⁻¹, 1.6 km/s, 10 ps, 2.6%. The modes nearest Γ also stand for the longer waves that the mesh misses, so their shares, and those of the lowest frequencies, depend on the mesh. The four-phonon rates are sampled at random, so the lifetime and share of a mode that is scattered mostly that way can be far off.", "It would be 22% higher without four-phonon scattering, the same with one isotope of each element, and 1% lower by relaxation times, which treat every collision as resisting the flow. Tunnelling between modes gives 47% of it, or 0.62 W/(m K), which is left out of the shares of the heat above. Our own correction for the longest sound waves, which phono3py's mesh samples poorly, gives 10% of the conductivity. In grains of 100 nm, whose walls scatter every phonon, it is 1.22 W/(m K), or 92% as much. That includes 0.62 W/(m K) of tunnelling, which was calculated again with the walls' scattering added to the modes' widths. Of the heat in those grains, tunnelling aside, half is carried below 38 cm⁻¹ and nine tenths below 121, and the lowest three branches carry 56%. Tunnelling isn't calculated again for the mean values without four-phonon scattering and with one isotope of each element, but is held at 0.62 W/(m K).", "By the fitted force constants, the lowest optical mode at Γ is 34 cm⁻¹, with 47% of its kinetic energy on Cd, 24% on C and 18% on S; and the lowest mode of the waves that double the cell, at q = (0, 0, 1/2), is 22 cm⁻¹, with 38% of its kinetic energy on C, 28% on Cd and 17% on S. Under 40 cm⁻¹ the fit can be off by tens of cm⁻¹, and can hide a weak instability. A mode can be low because its atoms are heavy, so these shares needn't show which atom is held most loosely.", "At 300 K its phonons are strongly damped. Heat then also shifts their frequencies, which is left out, and can change the value by a third or more. The widths and the four-phonon share may be too high, and the conductivity too low, since the crystal has stiff bonds, with phonons up to 3232 cm⁻¹, and where such bonds swing, as in a molecular ion, this method can overstate four-phonon scattering. Hydrogen's zero-point motion is large, and its effect on the force constants is left out. In our test, r²SCAN gave LiH 1.5 times its measured conductivity, and NaH 3 times a pressed pellet's.", "A separate calculation of its harmonic spectrum, by frozen waves, found no imaginary mode at its own wavevectors."]}, "run_times": {"this_property": ["Drawing of randomly displaced supercells: 8 s on 4 vCPUs (Intel Xeon).", "r²SCAN+rVV10 single point, 74 runs: from 10 s (200 atoms, 2 k-points) to 58 s (250 atoms, 2 k-points) on 16 vCPUs, summing to 31 min.", "r²SCAN DFPT permittivity and Born charges with their ground state (50 atoms, 30 k-points, further k-points of its own for the field's response): 47 s on 16 vCPUs (Intel Xeon).", "phono3py and FourPhonon, phonon Boltzmann transport with three-phonon scattering and randomly sampled four-phonon processes, after a fit of force constants to given forces (50 atoms, 81 three-phonon q-points): 22 min on 16 vCPUs (Intel Xeon).", "Together these used 14 vCPU-hours."]}}